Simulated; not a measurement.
{"property": "core-level binding energies and their shifts (XPS)", "surface": "bare monoclinic HfO₂(-111)", "species": "NbCl5 (niobium pentachloride), after a reaction on the surface. It is split into Cl4Nb (bonded to the surface's Hf and O) and Cl (bonded to the surface's Hf). Within the adsorbate 1 Nb–Cl bond opened. Within the slab 1 Hf–O bond opened.", "structure_from": "r²SCAN+rVV10 in our DFT code relaxed it, after a search with a learned potential. That search was for the whole adsorbate and met this product on the way, so other products may lie lower, and the barrier to it wasn't calculated. In that functional it lies at -3.68 eV from the clean slab and the free adsorbate.", "series": ["Core levels of the products of the adsorption of the compounds MCl5 on bare monoclinic HfO₂(-111), changing the central atom M", "Core levels of the products of the adsorption of NbCl5 on bare oxides, changing the oxide", "Core levels of the products of the adsorption of NbCl5 on monoclinic HfO₂(-111), changing how the surface is ended"], "slab": "The slab was cut from the bulk crystal, with 3 trilayers, of which the lowest is held. Its back is bare and relaxed. Here its cell has 72 O, 36 Hf, Nb and 5 Cl in all, on 1.31 nm², which makes 0.76 of the added species per nm².", "definition": "A binding energy is the energy that takes one electron out of that atom's core shell, with the other electrons relaxed and the nuclei held, as in the main line of an X-ray photoelectron spectrum (XPS). It counts from the clean face's vacuum level, with the substrate's own lines held where they are on the clean face, as spectra are aligned in practice. A measured spectrum counts from the sample's Fermi level, and so lies several eV lower, so it's the distances between the lines here, the substrate's included, that compare with one. A shift is this line less the other, so that a positive one is a higher binding energy. Its initial-state part is the change in the depth of the shell's Kohn–Sham level without a hole, and its final-state part is the rest, which is negative where the hole is better screened. Satellites, multiplets and vibrations are left out.", "method": "Plane-wave PAW DFT in VASP 6.6.1, in r²SCAN, HSE06 and PBEsol, all on that one structure, with a cutoff of 450 eV, real-space projectors, Gaussian smearing of 0.05 eV, the Γ point, and the Coulomb kernel cut off across the vacuum. The PAW files are O, Hf_sv_GW, Nb_sv and Cl_GW. Each energy is the difference of two self-consistent total energies, with and without the hole (ΔSCF). The hole is spherical and has no spin, and the rest of the core is frozen. The runs have no spin. The electron leaves the slab. Our own classical correction turns the thin slab, with a hole in every cell, into a thick solid with one hole. It treats the hole as a charge in a layered dielectric (after Komsa and Pasquarello, Phys. Rev. Lett. 110, 095505, 2013), whose permittivity is the slab's own answer to a field in r²SCAN. With a hole the bands' fillings are held, with few or no empty bands, so VASP's warnings of too few bands and of their order are expected. The energy is minimised until a step gains under 3 meV, or for at most 16 steps (twice, if those still gain over 30), in PBEsol from the ground state's orbitals, and then in each other functional from the last one's. That aims at the state which grows out of the ground state, though where the hole pulls an empty level down, electrons can drift into it. Charges are Bader's, from critic2, and count the hole's own. They're only a rough guide to a shift, since a hole makes its atom's basin swell, and the border between two atoms of one element moves easily. So a species' gain of Bader electrons overstates what the hole draws from the slab, most of all where its atom is bonded to the surface. A bond here is a distance within about 0.4 Å of the sum of two covalent radii.", "scale": "The calculation gives only differences, so each functional is made to match one measured line of each element, which no shift depends on: Nb 3d5/2 at 202.3 eV from the Fermi level in niobium (as given by the X-Ray Data Booklet), with HSE06 made to match r²SCAN on NbCl5 gas instead; Cl 2p3/2 at 207.39 eV in HCl gas (as given by Beach, 1985); Hf 4f7/2 at 14.2 eV from the Fermi level in hafnium (as given by the X-Ray Data Booklet), with HSE06 made to match r²SCAN on HfCl4 gas instead; O 1s at 539.9 eV in H2O gas (as given by Ozaki et al., 2016). ", "known_errors": "Our lab check was on OH, water and small molecules on oxides, half of them on TiO₂. r²SCAN missed 14 measured shifts between two lines of one element in one sample by 0.30 eV on average, or 11% of their mean size (HSE06 by 0.31 eV and PBEsol by 0.29 eV), and by 1.1 at most, and had the right sign in 14 of the 14 of 0.2 eV or more. It missed 4 distances between lines of unlike elements by 0.34 eV on average, or 0.16% (HSE06 by 0.26 eV and PBEsol by 0.53 eV), and by 0.5 at most. That met our own marks. It had no case like this one, with such a species on this sort of substrate, so these values' errors may be larger. A transition metal's own line in a compound is less sure: r²SCAN missed 6 measured shifts of Ti, Cr, Fe and Co between gases by 0.45 eV on average, or 18% (HSE06 by 0.30 eV). The scale of Nb and Hf is set in a metallic crystal, and carries over to other materials less well. On such scales r²SCAN's binding energies of gases were off from measurements by -0.1 to +0.1 eV for Sn, -1.2 to -0.3 eV for Ti, -1.1 to -0.3 eV for Cr, +0.3 to +0.4 eV for Fe and +0.2 to +0.9 eV for Co (at most 0.3%), and no other element was tested. A distance between such a line and another element's has that error too, and shifts between like compounds should be surer. On the molecules by which we chose the PAW files, r²SCAN's shifts differed on average from those of all-electron PySCF, whose whole core relaxes, by 0.12 eV for Nb (5%; 2 molecules; 0.08 eV in the final-state part alone), 0.09 eV for Cl (3%; 7 molecules; 0.03 eV in the final-state part alone), 0.04 eV for Hf (2%; 3 molecules; 0.25 eV in the final-state part alone) and 0.03 eV for O (2%; 8 molecules; 0.05 eV in the final-state part alone). In tests on a few insulators and semiconductors, a line moved by 0.03 eV on average and 0.16 at most with the holes twice as far apart, at the same coverage (21 holes, in PBEsol); by 0.03 eV on average and 0.10 at most with a thicker slab (9 holes, in PBEsol); by 0.01 eV on average and 0.08 at most with a finer k-mesh (15 holes, in PBEsol); by 0.03 eV on average and 0.13 at most with a cutoff of 600 eV and exact projectors (9 holes, in r²SCAN). Between our thin slabs of one compound, the distance of the substrate's own lines from each other varies by up to about 0.4 eV (0.7 in SrTiO₃). No shift of a surface species from a free molecule was checked against measurements, and such a one also has the error of the face's vacuum level. The lines are for this coverage, and include the field of the species in the other cells. In three PBEsol tests outside metals, a quarter of the coverage moved a line by 0.14 to 0.37 eV, or 14 to 27% of the species' change to the vacuum level. A line also depends on its structure: bonds 0.02 Å shorter moved one molecule's Hf 4f by 0.22 eV.", "substrate": {"about": "Its own lines are of a hole on one atom near the clean slab's middle, which is only 4 Å under its outermost atoms, moved by their initial-state shifts to the mean of that element's atoms there.", "binding_energy_eV": {"Hf 4f7/2": {"r²SCAN": 21.57, "HSE06": 21.54, "PBEsol": 21.24}, "O 1s": {"r²SCAN": 535.48, "HSE06": 535.48, "PBEsol": 535.65}}, "standard_deviation_of_those_atoms'_levels_in_r²SCAN_eV": {"Hf": 0.1, "O": 0.33}, "electronic_permittivity_in_the_slab's_middle_in_r²SCAN": 4.5, "change_of_the_vacuum_level_from_the_clean_face's_in_r²SCAN_eV": 0.89}, "lines": [{"line": "Nb 3d5/2", "atom": "Nb1", "which_is": "Nb in Cl4Nb, bonded to 4 Cl, and to 2 O of the surface", "atoms_like_it_with_itself": 1, "bond_lengths_ang": {"Cl": [2.28, 2.47, 2.48, 2.55], "surface O": [1.82, 2.02]}, "height_over_the_clean_face's_outermost_heavy_atom_ang": 1.3, "doubt": "Its energy was slow to settle, probably as electrons drifted into a level that the hole pulls down. So every functional's value may include some or all of that transfer, and a measured line may be split, or lie higher. ", "binding_energy_eV": {"r²SCAN": 212.74, "HSE06": 212.86, "PBEsol": 212.17}, "shifts": [{"from": "free NbCl5's Nb bonded to 5 Cl", "eV": {"r²SCAN": -1.97, "HSE06": -1.86, "PBEsol": -1.96}, "initial-state_part_in_r²SCAN_eV": -0.66, "final-state_part_in_r²SCAN_eV": -1.31}], "in_r²SCAN": {"bader_charge_without_and_with_the_hole_e": [2.54, 2.28], "species'_gain_of_bader_electrons_with_the_hole": 0.55, "correction_for_the_hole's_images_already_included_eV": 2.53}}, {"line": "Cl 2p3/2", "atom": "Cl2", "which_is": "Cl in Cl4Nb, bonded to Nb, and to Hf of the surface", "atoms_like_it_with_itself": 3, "bond_lengths_ang": {"Nb": [2.55], "surface Hf": [2.84]}, "height_over_the_clean_face's_outermost_heavy_atom_ang": 1.5, "binding_energy_eV": {"r²SCAN": 203.92, "HSE06": 203.96, "PBEsol": 203.94}, "shifts": [{"from": "free NbCl5's Cl bonded to Nb (the mean of 5 such atoms, at 205.83 eV in r²SCAN, which lie from 205.43 to 206.10)", "eV": {"r²SCAN": -1.91, "HSE06": -1.92, "PBEsol": -1.89}, "initial-state_part_in_r²SCAN_eV": -0.89, "final-state_part_in_r²SCAN_eV": -1.02}], "in_r²SCAN": {"bader_charge_without_and_with_the_hole_e": [-0.65, 0.03], "species'_gain_of_bader_electrons_with_the_hole": 0.2, "range_of_the_like_atoms'_initial-state_shifts_from_this_one_eV": [-0.01, 0.08], "correction_for_the_hole's_images_already_included_eV": 2.54}}, {"line": "Cl 2p3/2", "atom": "Cl3", "which_is": "Cl, bonded to Hf of the surface", "atoms_like_it_with_itself": 1, "bond_lengths_ang": {"surface Hf": [2.41]}, "height_over_the_clean_face's_outermost_heavy_atom_ang": 1.6, "binding_energy_eV": {"r²SCAN": 202.64, "HSE06": 202.63, "PBEsol": 202.74}, "shifts": [{"from": "free NbCl5's Cl bonded to Nb (the mean of 5 such atoms, at 205.83 eV in r²SCAN, which lie from 205.43 to 206.10)", "eV": {"r²SCAN": -3.19, "HSE06": -3.24, "PBEsol": -3.09}, "initial-state_part_in_r²SCAN_eV": -2.44, "final-state_part_in_r²SCAN_eV": -0.75}], "in_r²SCAN": {"bader_charge_without_and_with_the_hole_e": [-0.65, 0.07], "species'_gain_of_bader_electrons_with_the_hole": 0.21, "correction_for_the_hole's_images_already_included_eV": 2.53}}, {"line": "Cl 2p3/2", "atom": "Cl4", "which_is": "Cl in Cl4Nb, bonded to Nb", "atoms_like_it_with_itself": 1, "bond_lengths_ang": {"Nb": [2.28]}, "height_over_the_clean_face's_outermost_heavy_atom_ang": 3.4, "binding_energy_eV": {"r²SCAN": 204.09, "HSE06": 204.16, "PBEsol": 204.13}, "shifts": [{"from": "free NbCl5's Cl bonded to Nb (the mean of 5 such atoms, at 205.83 eV in r²SCAN, which lie from 205.43 to 206.10)", "eV": {"r²SCAN": -1.74, "HSE06": -1.71, "PBEsol": -1.71}, "initial-state_part_in_r²SCAN_eV": -0.64, "final-state_part_in_r²SCAN_eV": -1.1}], "in_r²SCAN": {"bader_charge_without_and_with_the_hole_e": [-0.46, 0.13], "species'_gain_of_bader_electrons_with_the_hole": 0.33, "correction_for_the_hole's_images_already_included_eV": 2.72}}, {"line": "Hf 4f7/2", "atom": "Hf5", "which_is": "surface Hf bonded to 6 O, and to Cl of the species", "atoms_like_it_with_itself": 4, "bond_lengths_ang": {"O": [2.05, 2.11, 2.15, 2.16, 2.28, 2.58], "species Cl": [2.41]}, "height_over_the_clean_face's_outermost_heavy_atom_ang": -0.8, "binding_energy_eV": {"r²SCAN": 21.61, "HSE06": 21.6, "PBEsol": 21.27}, "shifts": [{"from": "the substrate's own line", "eV": {"r²SCAN": 0.04, "HSE06": 0.06, "PBEsol": 0.03}, "initial-state_part_in_r²SCAN_eV": 0.02, "final-state_part_in_r²SCAN_eV": 0.02}], "in_r²SCAN": {"bader_charge_without_and_with_the_hole_e": [2.62, 2.73], "range_of_the_like_atoms'_initial-state_shifts_from_this_one_eV": [-0.1, 0.06], "correction_for_the_hole's_images_already_included_eV": 2.35}}, {"line": "O 1s", "atom": "O6", "which_is": "surface O bonded to 3 Hf, and to Nb of the species", "atoms_like_it_with_itself": 1, "bond_lengths_ang": {"Hf": [2.14, 2.15, 2.55], "species Nb": [2.02]}, "height_over_the_clean_face's_outermost_heavy_atom_ang": -0.4, "binding_energy_eV": {"r²SCAN": 535.9, "HSE06": 535.95, "PBEsol": 536.03}, "shifts": [{"from": "the substrate's own line", "eV": {"r²SCAN": 0.41, "HSE06": 0.46, "PBEsol": 0.38}, "initial-state_part_in_r²SCAN_eV": 0.51, "final-state_part_in_r²SCAN_eV": -0.1}], "in_r²SCAN": {"bader_charge_without_and_with_the_hole_e": [-1.27, -0.81], "correction_for_the_hole's_images_already_included_eV": 2.42}}, {"line": "O 1s", "atom": "O7", "which_is": "surface O bonded to 2 Hf, and to Nb of the species", "atoms_like_it_with_itself": 1, "bond_lengths_ang": {"Hf": [2.16, 2.58], "species Nb": [1.82]}, "height_over_the_clean_face's_outermost_heavy_atom_ang": 0.2, "binding_energy_eV": {"r²SCAN": 536.15, "HSE06": 536.17, "PBEsol": 536.23}, "shifts": [{"from": "the substrate's own line", "eV": {"r²SCAN": 0.66, "HSE06": 0.68, "PBEsol": 0.58}, "initial-state_part_in_r²SCAN_eV": 0.96, "final-state_part_in_r²SCAN_eV": -0.3}], "in_r²SCAN": {"bader_charge_without_and_with_the_hole_e": [-1.09, -0.72], "correction_for_the_hole's_images_already_included_eV": 2.48}}], "agreement_of_the_functionals": {"shifts_whose_sign_they_agree_on": 6, "shifts_whose_sign_they_disagree_on": 0, "other_shifts_within_0.1_eV_of_zero_in_one_or_more": 1, "their_mean_span": "0.08 eV, or 5% of the shifts' mean size"}, "clean_face's_top_atoms'_binding_energies_in_r²SCAN_eV": ["O bonded to 2 Hf, 0.0 Å deep: 534.35", "Hf bonded to 6 O, 1.4 Å deep: 21.67", "O bonded to 3 Hf, 0.5 Å deep: 535.17", "Hf bonded to 7 O, 1.4 Å deep: 21.33", "O bonded to 4 Hf, 2.2 Å deep: 535.37", "O bonded to 3 Hf, 1.0 Å deep: 535.04", "O bonded to 3 Hf, 2.5 Å deep: 535.28"], "structure": {"about": "In Å, with z along the outward normal. The atoms with lines are numbered, and the rest of the species and the slab's nearest atoms follow.", "cell_ang": [[11.87, 0.0, 0.0], [-4.945, 11.033, 0.0], [0.0, 0.0, 23.0]], "atoms": ["Nb1 0.00 0.00 0.00", "Cl2 0.53 -2.49 0.23", "Cl3 -4.00 0.96 0.30", "Cl4 -0.77 -0.27 2.13", "Hf5 -3.59 1.07 -2.07", "O6 0.92 -0.62 -1.68", "O7 -1.47 0.00 -1.07", "Cl 2.33 0.74 0.34", "Cl -0.36 2.45 0.03", "O -2.21 2.55 -2.38", "O -5.25 1.08 -3.38", "Hf -0.78 -0.77 -2.96", "O -2.52 0.10 -3.66", "Hf 2.31 0.85 -2.42", "O -4.60 2.96 -1.82", "O -4.61 -0.97 -1.94", "O 0.18 1.20 -3.24", "Hf 2.23 -2.77 -2.04", "O -8.46 -1.03 -2.23", "O 0.36 -2.52 -3.42", "O -1.99 -2.33 -2.43", "Hf -0.24 3.18 -2.64", "O 1.78 2.83 -2.03", "O -3.91 6.41 -1.92", "O 2.29 0.44 -4.41", "Hf -6.51 -0.52 -2.71", "Hf -3.36 4.43 -2.48", "O 4.29 1.31 -2.50", "Hf -6.44 3.03 -2.73", "O -1.34 4.93 -2.32"]}, "run_times": ["the ground state of a slab in VASP, in PBEsol and then r²SCAN and then HSE06, with its answer to a field (114 atoms): 3,603 s on 16 vCPUs (AMD EPYC).", "a core hole of a slab in VASP, in PBEsol and then r²SCAN and then HSE06, 7 runs (114 atoms): 2,166 to 3,878 s each on 16 vCPUs (AMD EPYC, Intel Xeon)."]}